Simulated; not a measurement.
{"formula": "NaCo(SO4)F·2H2O", "space_group": "P2_1/m", "property": "refractive index and optical absorption", "method": {"name": "r²SCAN+U by independent particles, moved to HSE06's gap, without excitons, local fields, phonons or spin–orbit coupling", "program": "dft", "known_error": "We have no test on magnets, and in our tests on 54 other crystals with direct gaps over 1.2 eV, it missed the refractive index measured below the gap by 3% on average."}, "notes": ["In a magnet one shift for all transitions is crude, and those within an ion's own shell, which colour many such crystals, are missing.", "The onsets share the error of HSE06's gap. In our tests on 44 magnetic insulators of 3d metals, HSE06 missed the measured gap, mostly an edge of absorption, by 0.7 eV on average, and was usually too wide.", "The remaining notes are on the crystal's structure and ground state.", "In our tests on oxides, the gap in r²SCAN with a U missed measured ones by 0.5 eV on average, and was about as often too wide as too narrow.", "r²SCAN+U can choose the wrong magnetic order, or give one to a crystal that really has none."], "caution": "Some of these results are doubtful; see the notes after them.", "structure": {"cell": {"a": 5.695, "b": 7.279, "c": 7.184, "beta": 113.67}, "sites": [["Na", "2e", 0.3763, 0.25, 0.805], ["Co", "2a", 0, 0, 0], ["H", "4f", 0.2974, 0.5904, 0.3777], ["H", "4f", 0.4244, 0.0715, 0.3065], ["S", "2e", 0.8522, 0.25, 0.3058], ["O", "2e", 0.1159, 0.25, 0.4557], ["O", "2e", 0.6688, 0.25, 0.4093], ["O", "4f", 0.2067, 0.5838, 0.8266], ["O", "4f", 0.3319, 0.5449, 0.2634], ["F", "2e", 0.1423, 0.25, 0.9887]], "relaxed_in": "r²SCAN+U (U = 2.3 eV on Co)", "starting_structure": "a measured one, of the deuterated compound, from the Crystallography Open Database"}, "values": {"refractive_index_at_long_wavelengths": 1.55, "electronic_permittivity": 2.41, "refractive_index_at_589_nm": 1.56, "refractive_index_at_589_nm_by_polarisation": {"nearly perpendicular to the bc plane": 1.56, "along b": 1.56, "at 9° from c": 1.57}, "birefringence_at_long_wavelengths": 0.016, "birefringence_at_589_nm": 0.017, "abbe_number": 74, "onset_of_direct_absorption_at_1_per_μm_eV": 5.65, "onset_above_band_gap_eV": 0.55, "onset_of_direct_absorption_at_10_per_μm_eV": 7.21, "direct_absorption_at_589_nm_per_μm": 0, "efficiency_of_an_ideal_solar_cell_0.5_μm_thick_by_direct_absorption_percent": 0.0}, "ground_state": {"method": "r²SCAN+U", "program": "dft", "energy_above_hull_meV_per_atom": 0, "magnetic_order": "antiferromagnetic"}, "notes_on_the_results": {"notes": ["Every transition is moved up by 1.14 eV, which makes the least direct gap 5.10 eV, as in HSE06. That is also its band gap.", "The transition across r²SCAN+U's least direct gap is forbidden or nearly so: its Kane energy 2|p|²/m is under 0.01 eV. No transition at that point up to 3.0 eV higher has a mean Kane energy of 1 eV.", "Direct absorption that is under 1 per μm, but can still matter in a thick piece, begins at the least direct gap of 5.10 eV.", "Some polarisation reaches 1 per μm at 5.63 eV, but from 6.27 to 6.46 eV none does, and only at 7.07 eV do they all. The first polarisation lies along b and the last perpendicular to the bc plane, 90° apart. In between, the strongest absorption falls back to 0.02 per μm, at 5.76 eV.", "Up to 12 eV, the mean ε₂, smoothed, has peaks of 0.17 at 5.9 eV, 0.49 at 7.4 eV, 1.1 at 9.0 eV and 2.7 at 11.3 eV.", "A weaker band lies below the main absorption, and the onset at 1 per μm may be either's."]}, "run_times": {"this_property": ["HSE06 single point with band energies (56 atoms, 12 k-points, bands at 7 k-points, spin-polarised): 2.6 min on 16 vCPUs (AMD EPYC).", "r²SCAN+U single point with independent-particle optics, 2 runs (56 atoms, 72 k-points, spin-polarised): 1.9 min (1 k-point for the optics, 104 empty bands) and 47 min (154 empty bands) on 16 vCPUs (AMD EPYC).", "Together these used 14 vCPU-hours."]}}